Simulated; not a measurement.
{"formula": "AgBiNiF6", "space_group": "P-31c", "property": "relaxed structure and formation energy", "method": {"name": "r²SCAN+U (U = 2.4 eV on Ni)", "program": "dft", "known_error": "On oxides and halides with a U in our tests, it missed measured formation enthalpies by 0.03 eV per atom and volumes by 1% on average. Its competing phases and elements may have used any of our builds. Put on one zero, their energies agreed within 0.13 meV per atom in nine of ten, but about one magnetic run in fifty ended in another state."}, "notes": ["A learned potential took the relaxation's first steps, and DFT finished it. No distortion of lower symmetry was looked for, except any that an order of spins or orbitals brings, so the crystal may be unstable against one.", "The values with spin–orbit coupling rest on a further run, with no atom moved and the spins started along c. All the others leave it out. In our tests on four compounds of Pb, formation energies lay 0.12 eV per atom below measured enthalpies on average without the coupling, and 0.03 below with it.", "The hull is built from a list of measured and predicted phases of these elements, in the same method. Most of those were relaxed by a learned potential and then loosely by DFT, which in a few left the potential's cell as it was.", "The energies of the metals with a U, and of O₂, F₂ and Cl₂, each have a shift that is fitted to measured formation enthalpies.", "In our tests on fluorides of Cr and Co, the method favoured the metal's higher valence by about 0.2 eV per metal atom, which bears on the energy above the hull.", "The formation energy is relative to fcc Ag, rhombohedral Bi, Ni's fitted energy and F₂'s fitted energy.", "Our list of phases has no other structure of this formula, so none was compared.", "In our tests on five chlorides and bromides, the gap in r²SCAN with a U was up to 1.5 eV too narrow. We have tested no fluoride, whose gap may be several eV too narrow.", "With spin–orbit coupling a gap in r²SCAN+U is usually too narrow, so it needn't be nearer the real one than the gap without.", "r²SCAN+U can choose the wrong magnetic order, or give one to a crystal that really has none."], "caution": "Some of these results are doubtful; see the notes after them.", "structure": {"cell": {"a": 5.795, "c": 9.372}, "sites": [["Ag", "2b", 0, 0, 0], ["Bi", "2c", "1/3", "2/3", 0.25], ["Ni", "2d", "2/3", "1/3", 0.25], ["F", "12i", 0.0341, 0.381, 0.634]], "relaxed_in": "r²SCAN+U (U = 2.4 eV on Ni)", "before_relaxation": {"source": "a calculated one from the Alexandria database", "space_group": "P-31c", "cell": {"a": 5.835, "c": 9.76}, "sites": [["Ag", "2b", 0, 0, 0], ["Bi", "2c", "1/3", "2/3", 0.25], ["Ni", "2d", "2/3", "1/3", 0.25], ["F", "12i", 0.0322, 0.3806, 0.6366]]}}, "values": {"formation_energy_eV_per_atom": -2.11, "energy_above_hull_meV_per_atom": 99, "band_gap_eV": 3.2, "gap_is_direct": false, "least_direct_gap_eV": 3.22, "density_g_per_cm3": 5.97, "volume_Å3_per_atom": 15.14, "magnetic_order": "antiferromagnetic", "kind_of_order_is_decided_in_this_method": false, "net_moment_μB_per_formula_unit": 0.0, "formation_energy_with_spin_orbit_eV_per_atom": -2.043, "band_gap_with_spin_orbit_eV": 2.71, "dimensions_of_bonding": 3, "is_polar": false, "nearest_neighbours_Å": {"Ni–F": 2.01, "Bi–F": 2.28, "Ag–F": 2.46}, "neighbours": {"Ag": "6 F at 2.46 Å [AgF₆ octahedron, angles 84 to 96°]", "Bi": "6 F at 2.28 Å [BiF₆ octahedron, angles 72 to 99°]", "Ni": "6 F at 2.01 Å [NiF₆ octahedron, angles 84 to 94°]", "F": "1 Ni at 2.01 Å, 1 Bi at 2.28 Å and 1 Ag at 2.46 Å"}, "shortest_distances_of_other_pairs_Å": {"Bi–Ni": 3.35}, "lowest_mixture_of_other_formulas": [{"formula": "AgBi4F13", "space_group": "I-4", "share_of_atoms": 0.5, "formation_energy_eV_per_atom": -2.477, "structure_is_by_analogy": true}, {"formula": "AgNiF3", "space_group": "I4/mcm", "share_of_atoms": 0.417, "formation_energy_eV_per_atom": -1.866, "structure_is_from": "our own calculations"}, {"formula": "NiF2", "space_group": "P4_2/mnm", "share_of_atoms": 0.083, "formation_energy_eV_per_atom": -2.309, "structure_is_from": "the Materials Project"}], "energy_above_that_mixture_meV_per_atom": 99}, "notes_on_the_results": {"notes": ["The lowest orders that were compared lie within 1 meV per magnetic atom of each other, so in this method the crystal would order only below about 10 K, if at all, unless other pairs of spins couple more strongly.", "Through its 6 F, Ag shares corners with 6 Bi and 6 Ni. Through its 6 F, Bi shares edges with 3 Ni, and corners with 6 Ag. Through its 6 F, Ni shares edges with 3 Bi, and corners with 6 Ag.", "The magnetic order is undecided, since the lowest states are too close to rank with confidence.", "The gap depends on the order: in r²SCAN+U and on the same k-points, another state, with a net moment of 2.0 μB per formula unit, has a gap that is 0.06 eV narrower.", "Occupations of the d shells' natural orbitals, out of 1 for each spin, with U = 2.4 eV on Ni: Ni, majority 1.00 × 5 and minority 1.00 × 3, 0.10 × 2.", "The band gap is indirect, from a point near k = (0.33, 0.33, 0.31) to Γ. The least direct gap lies at a point near k = (0, 0, 0.04). Here k is in the reciprocal axes of the conventional cell."]}, "run_times": {"relaxation_and_ground_state": ["The learned potential PET-OMat, first guess at the structure, which DFT may not use (18 atoms): 14 s on 4 vCPUs (Intel Xeon).", "r²SCAN+U single point, 5 runs (18 atoms): from 9 s (48 k-points, light settings) to 23 s (4×4×4 k-mesh, spin-polarised, light settings) on 4 vCPUs (AMD EPYC), summing to 85 s.", "r²SCAN+U single point, 6 runs (spin-polarised): from 13 s to 32 s (both of those: 36 atoms, 32 k-points, light settings) on 16 vCPUs (AMD EPYC), summing to 1.9 min.", "r²SCAN+U relaxation (18 atoms, 48 k-points, spin-polarised, 8 steps): 16 s on 16 vCPUs (AMD EPYC).", "r²SCAN+U single point with band energies, 3 runs (18 atoms, 196 k-points, spin-polarised): from 21 s (bands at 18 k-points) to 40 s (bands at 51 k-points) on 16 vCPUs (AMD EPYC), summing to 91 s.", "r²SCAN+U single point with band energies (18 atoms, 24 k-points, bands at 11 k-points, spin-polarised): 30 s on 4 vCPUs (AMD EPYC).", "r²SCAN+U+SOC single point with band energies, 2 runs (18 atoms, 24 k-points): 1.7 min (bands at 11 k-points) and 4.0 min (with a search for the band edges over many further k-points) on 16 vCPUs (AMD EPYC).", "Together these used 2.6 vCPU-hours."]}}